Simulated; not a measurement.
{"formula": "Fe2SnI8", "space_group": "C2/m", "property": "magnetic ordering temperature, exchange couplings and magnons", "method": {"name": "r²SCAN+U+rVV10 (U = 2.5 eV on Fe) fit to collinear orders' energies, with a classical Monte Carlo", "program": "The DFT code and UppASD 6.0.2", "known_error": "On oxides and fluorides with a U it was mostly too low, and came within a quarter of the measured ordering temperature for 7 of 9 in our first test but only 1 of 11 in a second, where it gave 0.1 to 2 times the measured one, and it was far too high for a ferromagnetic iodide."}, "notes": ["These values belong to the calculated collinear order, which may well not be the real one, and another order would have others.", "The couplings are from the energies of collinear orders, with the relaxed crystal held. 16 runs were made, in cells of up to 22 atoms. The k-meshes have 12 to 24 points.", "The Curie–Weiss temperature is much rougher than an ordering temperature, and can have the wrong sign where couplings compete.", "A coupling's neighbours are the number of such pairs that an atom of its first site has, on average.", "With the same couplings, quantum spins S would have mean-field and Curie–Weiss temperatures (S + 1)/S times as large as these classical ones.", "With a U the couplings and magnons may still be too strong. Classical spins order too low, which can hide that in the temperature.", "The values leave out spin–orbit coupling.", "The remaining notes are on the crystal's structure and ground state.", "In our tests on five chlorides and bromides, the gap in r²SCAN with a U was up to 1.5 eV too narrow.", "r²SCAN+U+rVV10 can choose the wrong magnetic order, or give one to a crystal that really has none."], "caution": "Some of these results are doubtful; see the notes after them.", "values": {"neel_temperature_K": null, "mean_field_temperature_K": null, "curie_weiss_temperature_K": -149, "model_keeps_the_order": null, "magnon_bandwidth_meV": null, "mean_spins_with_what_they_induce_μB": {"Fe": 5.0}, "chief_couplings": [{"pair": "Fe–Fe", "distance_Å": 5.15, "neighbours": 2, "spins": "opposed", "J_meV": -2.65}, {"pair": "Fe–Fe", "distance_Å": 5.49, "neighbours": 1, "spins": "opposed", "J_meV": -6.26}, {"pair": "Fe–Fe", "distance_Å": 7.01, "neighbours": 2, "spins": "opposed", "J_meV": -6.01}, {"pair": "Fe–Fe", "distance_Å": 7.06, "neighbours": 2, "spins": "parallel", "J_meV": -1.39}, {"pair": "Fe–Fe", "distance_Å": 7.82, "neighbours": 1, "spins": "opposed", "J_meV": -4.0}, {"pair": "Fe–Fe", "distance_Å": 8.54, "neighbours": 2, "spins": "parallel", "J_meV": -0.85}, {"pair": "Fe–Fe", "distance_Å": 8.63, "neighbours": 4, "spins": "parallel", "J_meV": -1.64}]}, "structure": {"cell": {"a": 14.996, "b": 8.537, "c": 7.058, "beta": 94.57}, "sites": [["Fe", "4i", 0.1782, 0, 0.6246], ["Sn", "2a", 0, 0, 0], ["I", "4i", 0.1799, 0, 0.2609], ["I", "4i", 0.3387, 0, 0.7569], ["I", "8j", 0.0912, 0.2398, 0.7398]], "relaxed_in": "r²SCAN+U+rVV10 (U = 2.5 eV on Fe)", "starting_structure": "a calculated one, made by putting other elements into a structure from the Materials Project or the Crystallography Open Database and relaxing it with the learned potential PET-OMat"}, "ground_state": {"method": "r²SCAN+U+rVV10", "program": "dft", "energy_above_hull_meV_per_atom": 116, "magnetic_order": "antiferromagnetic"}, "notes_on_the_results": {"notes": ["They are fitted to E = −Σ J e·e over pairs of unit vectors, so a positive J favours parallel spins. There are 7 couplings, out to 8.6 Å, which take in those of longer bonds. The fit misses the energies by 0.31 meV per spin, where those energies span 28 meV per spin. So large a misfit could hide weak couplings that matter, so the results are rough.", "All of one atom's couplings add up to: Fe +16.6 meV. In such a sum each counts as positive where it favours this order. In the model, parallel spins lie 28 meV per spin above this order, with the structure held.", "Cooled in UppASD, the model ends in a spiral or canted state, 0.31 meV per spin below this order. That gain is 3.6% of the cooled state's energy. In that state the Fe–Fe pairs at 7.82 Å that are opposed in this order have a mean cosine of +0.01, and the Fe–Fe pairs at 8.63 Å that are parallel in this order have a mean cosine of −0.14. The gain is under twice what the fit misses its own energies by, so it doesn't show which state is really lower.", "In a classical Monte Carlo (UppASD) the cooled state orders at 26 K, against 66 K in mean field. Since that state isn't the collinear order that was calculated, neither of its temperatures is given as a value."]}, "run_times": {"this_property": ["r²SCAN+U+rVV10 single point, 2 runs (11 atoms, 24 k-points, spin-polarised): 45 to 60 s each on 4 vCPUs (Intel Xeon).", "r²SCAN+U+rVV10 single point, 14 runs (22 atoms, spin-polarised): from 12 s to 33 s (both of those: 12 k-points) on 16 vCPUs, summing to 5.4 min.", "UppASD, classical Heisenberg Monte Carlo temperature scan with the model's ground state (2 spins and 14 couplings per cell, supercells of some thousands of spins): 31 s on 16 vCPUs (AMD EPYC).", "Together these used 1.7 vCPU-hours."]}}